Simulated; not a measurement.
{"material": "amorphous Al₀.₉Zr₀.₁O₁.₁₃N₀.₂₈ on GaN", "family": "amorphous insulators on GaN and silicon carbide", "design": {"channel": "GaN", "host": "Al", "guest": "Zr", "share": 0.1, "nitrogen": 0.2}, "what": "one cell of amorphous Al₀.₉Zr₀.₁O₁.₁₃N₀.₂₈", "formula": "Al46Zr5N14O58", "method": "Quenched from the melt with the learned potential PET-MAD, which also gave the vibrations, and relaxed with its cell in r²SCAN (our DFT code). The gap with vibrations is from one snapshot, so its difference from the gap at rest is noisy. A gap is at Γ. It passes over one filled level for every 20 anions, and up to as many empty ones that are spread over fewer than ten atoms. The optical permittivity is from r²SCAN in VASP.", "check_against_measurements": {"summary": "Barriers for holes were compared with 18 photoemission values from three groups, mostly of simple oxides on GaN. A change of insulator within one group's values was 0.63 eV off, against 1.03 eV for predicting no change, but among the metal oxides alone it was hardly better than predicting no change. Barriers for electrons failed the same check (1.6 eV off, no better than no change), and oxynitrides, the interface's own dipole and the other properties are unchecked.", "properties": {"barrier for holes": {"bar": "missed, with an error in a change of 0.63 eV, where 0.5 was allowed and predicting no change gives 1.03", "least_change_taken_as_resolved": "0.65 eV"}}, "failed": {"barrier for electrons": "an error in a change of 1.63 eV, against a bar of 0.50 and 1.60 for predicting no change"}}, "known_limit": "Against 12 measured cases on GaN and SiC, ten of this method's conduction edges were within about 0.8 eV, as often high as low. MgO's was about 3 eV too low, and that of an oxide of Al and Ti 1.5 eV too high. So a change in the barrier for electrons between insulators was no better than predicting none.", "caveats": ["By our own rule, a cell is partly crystallised if its cations' strongest Bragg peak is over half a perfect crystal's. Glassy ones have 0.15 to 0.4 of it, and some lie between.", "The hybrid's gaps of these glasses can miss those of real films by about 2 eV either way. Silica's is 9.9 eV against a measured 8.9 (Afanas'ev and Stesmans, 2000), and MgO's barriers on GaN are 2.3 eV for holes and 0.1 for electrons, against a measured 1.2 and 2.8 (Supardan and colleagues, 2019)."], "quench_ps": 13.8, "partly_crystallised": false, "gap_ev": {"r2scan": 3.562, "hse06": 4.411, "dielectric_dependent_pbe0": 5.758, "dielectric_dependent_pbe0_with_vibrations": 5.936}, "cations": {"Al": {"anions_around": 4.109, "median_bond_angstrom": 1.817}, "Zr": {"anions_around": 6.4, "median_bond_angstrom": 2.148}}, "largest_force_left_ev_angstrom": 0.042, "structure_from_learned_potential": {"lattice_angstrom": [[11.356, 0.0, 0.0], [0.0, 11.356, 0.0], [0.0, 0.0, 11.356]], "sites_fractional": [["O", 0.7469, 0.871, 0.4046], ["O", 0.2632, 0.6905, 0.4404], ["Al", 0.2801, 0.0934, 0.5029], ["N", 0.7684, 0.3624, 0.8563], ["Al", 0.6961, 0.7574, 0.8555], ["O", 0.9426, 0.0978, 0.4962], ["O", 0.8407, 0.1217, 0.2697], ["Al", 0.5896, 0.3962, 0.5874], ["Al", 0.1229, 0.2773, 0.3364], ["O", 0.6135, 0.5013, 0.9514], ["O", 0.5181, 0.9853, 0.3909], ["O", 0.6581, 0.7307, 0.0069], ["Al", 0.8203, 0.4953, 0.4872], ["Al", 0.3349, 0.073, 0.904], ["O", 0.3518, 0.1976, 0.3896], ["Al", 0.3866, 0.7245, 0.5274], ["O", 0.5355, 0.4593, 0.7243], ["Zr", 0.6989, 0.0103, 0.2991], ["O", 0.1987, 0.0432, 0.6396], ["Al", 0.5369, 0.1597, 0.9051], ["O", 0.5796, 0.5895, 0.3249], ["O", 0.0961, 0.8953, 0.9798], ["O", 0.6183, 0.9913, 0.6226], ["Al", 0.061, 0.0444, 0.9364], ["O", 0.408, 0.8214, 0.0415], ["O", 0.908, 0.8546, 0.609], ["Al", 0.9092, 0.3809, 0.9423], ["O", 0.1343, 0.5571, 0.5656], ["N", 0.2295, 0.9519, 0.4176], ["N", 0.2097, 0.7978, 0.2169], ["O", 0.3645, 0.6181, 0.634], ["Al", 0.8805, 0.3956, 0.2216], ["Al", 0.2702, 0.5538, 0.9461], ["O", 0.3669, 0.8605, 0.6051], ["O", 0.8227, 0.9389, 0.1431], ["O", 0.8613, 0.6419, 0.4396], ["Al", 0.21, 0.0874, 0.1498], ["Al", 0.533, 0.6196, 0.0046], ["O", 0.076, 0.621, 0.3388], ["N", 0.2027, 0.1228, 0.9852], ["Al", 0.1441, 0.758, 0.3619], ["O", 0.4218, 0.7819, 0.2795], ["Al", 0.3413, 0.7275, 0.1517], ["Zr", 0.6014, 0.7549, 0.3315], ["N", 0.3545, 0.0219, 0.1994], ["O", 0.6634, 0.1117, 0.8295], ["Al", 0.2537, 0.9084, 0.6961], ["O", 0.0022, 0.4951, 0.7355], ["Al", 0.0598, 0.4185, 0.5762], ["O", 0.1439, 0.3915, 0.4376], ["Al", 0.5839, 0.1369, 0.5602], ["O", 0.431, 0.0864, 0.5647], ["Al", 0.4948, 0.9319, 0.5406], ["Al", 0.7353, 0.812, 0.124], ["O", 0.8366, 0.3504, 0.0781], ["O", 0.3071, 0.4757, 0.3201], ["O", 0.4745, 0.0395, 0.9852], ["N", 0.6072, 0.8904, 0.1887], ["O", 0.1417, 0.1642, 0.4469], ["Al", 0.022, 0.6061, 0.0665], ["Al", 0.6268, 0.4451, 0.3238], ["O", 0.178, 0.2389, 0.1911], ["O", 0.7791, 0.89, 0.8206], ["O", 0.9208, 0.3767, 0.528], ["O", 0.5634, 0.8487, 0.8214], ["Al", 0.3466, 0.4568, 0.1665], ["Al", 0.4232, 0.8104, 0.8843], ["O", 0.9752, 0.2925, 0.2946], ["N", 0.2618, 0.4225, 0.0396], ["N", 0.7586, 0.6326, 0.7875], ["Al", 0.1899, 0.5415, 0.4122], ["Zr", 0.0298, 0.137, 0.6487], ["O", 0.4091, 0.1814, 0.8273], ["Al", 0.5499, 0.2708, 0.1556], ["Al", 0.918, 0.0599, 0.1448], ["Al", 0.3958, 0.3477, 0.3688], ["N", 0.4195, 0.645, 0.886], ["O", 0.938, 0.538, 0.9526], ["O", 0.7713, 0.7076, 0.2334], ["O", 0.0602, 0.3322, 0.9255], ["Zr", 0.842, 0.2376, 0.4194], ["O", 0.4199, 0.3261, 0.2111], ["O", 0.9763, 0.7473, 0.8278], ["Al", 0.8685, 0.798, 0.4763], ["Al", 0.3147, 0.8971, 0.2948], ["O", 0.572, 0.142, 0.2316], ["Al", 0.4764, 0.9473, 0.1108], ["Al", 0.9201, 0.655, 0.2768], ["O", 0.0206, 0.001, 0.7867], ["N", 0.2475, 0.5001, 0.7915], ["O", 0.1084, 0.3018, 0.6757], ["Al", 0.9122, 0.6032, 0.8101], ["O", 0.9788, 0.7386, 0.143], ["N", 0.0687, 0.0081, 0.1998], ["O", 0.6321, 0.399, 0.1706], ["O", 0.69, 0.1441, 0.4431], ["N", 0.5311, 0.3742, 0.4416], ["O", 0.1878, 0.7669, 0.7406], ["O", 0.3217, 0.9278, 0.8368], ["O", 0.5883, 0.2588, 0.0082], ["Al", 0.4102, 0.5397, 0.7607], ["Al", 0.1789, 0.2876, 0.0314], ["Al", 0.6901, 0.381, 0.0137], ["Al", 0.2115, 0.6176, 0.6822], ["N", 0.7811, 0.4082, 0.3522], ["O", 0.7175, 0.4802, 0.6], ["O", 0.8771, 0.1793, 0.7089], ["O", 0.5294, 0.7763, 0.4982], ["N", 0.1615, 0.6597, 0.9969], ["O", 0.9466, 0.1149, 0.0071], ["O", 0.6369, 0.2546, 0.6472], ["Al", 0.9209, 0.8769, 0.7558], ["Al", 0.6543, 0.9686, 0.7696], ["O", 0.0017, 0.831, 0.389], ["Zr", 0.0618, 0.0047, 0.3839], ["Al", 0.0852, 0.8521, 0.1317], ["Al", 0.7464, 0.2329, 0.7631], ["Al", 0.6823, 0.4938, 0.7912], ["Al", 0.1174, 0.4042, 0.797], ["Al", 0.4441, 0.0992, 0.3098], ["Al", 0.1185, 0.7684, 0.8889], ["O", 0.9513, 0.5258, 0.1852], ["O", 0.4201, 0.5926, 0.1207]]}, "structure_after_r2scan": {"lattice_angstrom": [[11.253, 0.141, -0.114], [0.141, 11.293, -0.01], [-0.114, -0.01, 11.558]], "sites_fractional": [["O", 0.7471, 0.87, 0.4055], ["O", 0.2652, 0.6919, 0.443], ["Al", 0.2772, 0.0925, 0.5014], ["N", 0.7652, 0.3586, 0.8636], ["Al", 0.6942, 0.7592, 0.8581], ["O", 0.9431, 0.0983, 0.5003], ["O", 0.8449, 0.1174, 0.2741], ["Al", 0.5957, 0.4032, 0.5865], ["Al", 0.1303, 0.2757, 0.3316], ["O", 0.6138, 0.5001, 0.9633], ["O", 0.5161, 0.9867, 0.3918], ["O", 0.6566, 0.7344, 0.0078], ["Al", 0.828, 0.4971, 0.48], ["Al", 0.3314, 0.0722, 0.9068], ["O", 0.3469, 0.2007, 0.3846], ["Al", 0.3868, 0.7258, 0.5338], ["O", 0.5426, 0.4626, 0.7265], ["Zr", 0.6991, 0.0093, 0.3005], ["O", 0.1956, 0.0412, 0.6361], ["Al", 0.534, 0.1578, 0.9093], ["O", 0.5823, 0.5892, 0.3205], ["O", 0.0935, 0.8944, 0.9808], ["O", 0.6176, 0.993, 0.621], ["Al", 0.0557, 0.0436, 0.9357], ["O", 0.4073, 0.8201, 0.0416], ["O", 0.9098, 0.8486, 0.6095], ["Al", 0.9094, 0.3788, 0.9444], ["O", 0.1383, 0.5524, 0.563], ["N", 0.2288, 0.9521, 0.4136], ["N", 0.2086, 0.7972, 0.2168], ["O", 0.363, 0.6199, 0.6382], ["Al", 0.8857, 0.3953, 0.2213], ["Al", 0.272, 0.5516, 0.9445], ["O", 0.3674, 0.8636, 0.6091], ["O", 0.8176, 0.9413, 0.1431], ["O", 0.869, 0.6426, 0.4347], ["Al", 0.2055, 0.0864, 0.1466], ["Al", 0.5318, 0.6229, 0.0094], ["O", 0.079, 0.6256, 0.3375], ["N", 0.198, 0.1217, 0.9853], ["Al", 0.147, 0.7627, 0.3613], ["O", 0.4229, 0.7816, 0.2751], ["Al", 0.3395, 0.7277, 0.1501], ["Zr", 0.6006, 0.755, 0.3332], ["N", 0.352, 0.0216, 0.1979], ["O", 0.6577, 0.1117, 0.8287], ["Al", 0.2514, 0.9074, 0.6984], ["O", 0.0051, 0.5028, 0.738], ["Al", 0.0725, 0.4107, 0.5659], ["O", 0.156, 0.3898, 0.4322], ["Al", 0.5842, 0.1409, 0.557], ["O", 0.4286, 0.0912, 0.5616], ["Al", 0.4928, 0.934, 0.5392], ["Al", 0.7337, 0.812, 0.1268], ["O", 0.8419, 0.3491, 0.08], ["O", 0.3072, 0.4813, 0.3145], ["O", 0.4735, 0.0378, 0.9884], ["N", 0.606, 0.8892, 0.1929], ["O", 0.1399, 0.1654, 0.4438], ["Al", 0.0231, 0.605, 0.0655], ["Al", 0.6274, 0.4429, 0.326], ["O", 0.1781, 0.2401, 0.1859], ["O", 0.7768, 0.8891, 0.8162], ["O", 0.9296, 0.3753, 0.5233], ["O", 0.5596, 0.8515, 0.8219], ["Al", 0.3463, 0.4583, 0.165], ["Al", 0.4223, 0.8105, 0.8866], ["O", 0.9791, 0.2892, 0.2949], ["N", 0.2652, 0.4205, 0.0369], ["N", 0.7526, 0.6295, 0.793], ["Al", 0.194, 0.5442, 0.4112], ["Zr", 0.0275, 0.137, 0.6513], ["O", 0.4027, 0.182, 0.8338], ["Al", 0.5493, 0.268, 0.1569], ["Al", 0.9141, 0.0601, 0.1428], ["Al", 0.395, 0.3501, 0.3676], ["N", 0.4204, 0.6445, 0.8874], ["O", 0.9364, 0.5363, 0.9545], ["O", 0.7731, 0.707, 0.2334], ["O", 0.0616, 0.3311, 0.9206], ["Zr", 0.8428, 0.2386, 0.4163], ["O", 0.4207, 0.3268, 0.2132], ["O", 0.9731, 0.747, 0.83], ["Al", 0.8729, 0.7974, 0.4754], ["Al", 0.3142, 0.8974, 0.2927], ["O", 0.57, 0.1388, 0.2329], ["Al", 0.4746, 0.9458, 0.1126], ["Al", 0.9239, 0.6547, 0.2737], ["O", 0.0202, 0.9983, 0.7866], ["N", 0.2506, 0.4982, 0.7915], ["O", 0.1123, 0.3008, 0.6744], ["Al", 0.9098, 0.6027, 0.813], ["O", 0.9775, 0.7385, 0.1405], ["N", 0.067, 0.0086, 0.1972], ["O", 0.6351, 0.3918, 0.1748], ["O", 0.6914, 0.1457, 0.4434], ["N", 0.5312, 0.3762, 0.4429], ["O", 0.1851, 0.7666, 0.7421], ["O", 0.3177, 0.928, 0.8386], ["O", 0.5877, 0.2548, 0.0124], ["Al", 0.4119, 0.5407, 0.7625], ["Al", 0.1802, 0.288, 0.0288], ["Al", 0.6913, 0.3746, 0.0217], ["Al", 0.2074, 0.6156, 0.683], ["N", 0.7864, 0.4089, 0.3482], ["O", 0.7196, 0.4873, 0.5797], ["O", 0.8763, 0.1806, 0.7143], ["O", 0.5269, 0.7771, 0.497], ["N", 0.1621, 0.6582, 0.997], ["O", 0.9392, 0.1126, 0.0059], ["O", 0.6376, 0.2571, 0.6463], ["Al", 0.9192, 0.8756, 0.7534], ["Al", 0.649, 0.969, 0.7668], ["O", 0.0029, 0.8367, 0.3902], ["Zr", 0.0584, 0.0101, 0.3796], ["Al", 0.0829, 0.8515, 0.13], ["Al", 0.7424, 0.2322, 0.7663], ["Al", 0.6762, 0.4941, 0.8146], ["Al", 0.1176, 0.4049, 0.7942], ["Al", 0.4405, 0.1, 0.308], ["Al", 0.117, 0.7677, 0.8894], ["O", 0.9584, 0.5237, 0.1846], ["O", 0.4204, 0.5921, 0.1197]]}, "run_times": ["r²SCAN and HSE06 on the channel's crystal in our DFT code (4 atoms): 11 s on 16 vCPUs (Intel Xeon).", "melt, quench and vibrations of the glass with PET-MAD, 6 runs (123 atoms): 1,452 to 2,868 s each on 4 vCPUs (AMD EPYC, Intel Xeon).", "r²SCAN relaxation of the glass in our DFT code, 6 runs (123 atoms): 143 to 448 s each on 16 vCPUs (AMD EPYC, Intel Xeon).", "levels of the glass in our DFT code, once with HSE06 and twice with dielectric-dependent PBE0, 6 runs (123 atoms): 158 to 233 s each on 16 vCPUs (AMD EPYC, Intel Xeon).", "melt and quench of the insulator on the channel with PET-MAD, 10 runs (306 atoms): 778 to 1,897 s each on 16 vCPUs (AMD EPYC, Intel Xeon).", "r²SCAN relaxation of the stack in our DFT code, 10 runs (396 atoms): 290 to 830 s each on 16 vCPUs (AMD EPYC)."]}